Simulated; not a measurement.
{"formula": "Co3Pt5", "space_group": "Cmmm", "property": "plasma frequency and Fermi velocity", "method": {"name": "r²SCAN", "program": "The DFT code and BoltzTraP2 26.3.1", "known_error": "In our tests on 28 metals, its plasma frequencies missed the measured ones by 13% in the median and were mostly too high, most of all in the magnets Fe and FeSn, at 1.7 and 2.6 times the measured."}, "notes": ["BoltzTraP2 interpolated the bands from 1969 irreducible k-points. The sums over the Fermi surface are at 300 K, without spin–orbit coupling. The plasma frequency is Drude's, unscreened. All electrons are taken to have one mean free path λ, which isn't calculated. Correlations that make electrons heavier are left out.", "These are the figures of the magnetic order that is given, and can change much with that order.", "The remaining notes are on the crystal's structure and ground state.", "r²SCAN puts the magnetic metals Cr, Fe and Co too low in energy beside many of their compounds, so one that has been made can seem unstable, most of all where that element is among its competing phases.", "r²SCAN can give a metal moments that are too large, or that the real one lacks, and can choose the wrong order."], "caution": "The crystal's structure or ground state is in some doubt; see the notes after the results.", "structure": {"cell": {"a": 7.619, "b": 7.713, "c": 3.814}, "sites": [["Co", "2a", 0, 0, 0], ["Co", "4j", 0, 0.25, 0.5], ["Pt", "2b", 0.5, 0, 0], ["Pt", "4e", 0.25, 0.25, 0], ["Pt", "4h", 0.2369, 0, 0.5]], "relaxed_in": "r²SCAN", "starting_structure": "a calculated one, made by putting other elements into a structure from the Materials Project or the Crystallography Open Database and relaxing it with the learned potential PET-OMat"}, "values": {"plasma_frequency_eV": 5.09, "rms_fermi_velocity_1e5_m_per_s": 4.7, "resistivity_times_mean_free_path_1e-16_ohm_m2": 11.0, "lowest_plasma_frequency_eV": 4.78, "highest_plasma_frequency_eV": 5.29, "resistivity_times_mean_free_path_along_best_axis_1e-16_ohm_m2": 10.3, "resistivity_times_mean_free_path_along_worst_axis_1e-16_ohm_m2": 12.2, "spin_polarisation_of_current_percent": 45}, "ground_state": {"method": "r²SCAN", "program": "dft", "energy_above_hull_meV_per_atom": 16, "magnetic_order": "ferromagnetic"}, "notes_on_the_results": {"notes": ["The plasma frequency is 5.29 eV along c, 5.17 along b and 4.78 along a, with a root mean square of 5.09.", "The resistivity times λ is 10.3 × 10⁻¹⁶ Ω m² along c, 10.8 along b and 12.2 along a, with a harmonic mean of 11.0.", "The mean plasma frequency is 4.33 eV for the majority spin and 2.66 eV for the minority spin, which add in squares. In these sums the two spins have 0.17 and 0.46 states per eV and atom, with root-mean-square velocities of 7.68 and 2.89 × 10⁵ m/s. With one relaxation time, the current's spin polarisation is 45%, in favour of the majority spin.", "The remaining notes are on the crystal's structure and ground state.", "Another structure of this formula, one from Alexandria in space group P4/mmm, lies 16 meV per atom below the crystal.", "Spin–orbit coupling takes the ground state's density of states at the Fermi level from 0.62 to 0.81 per eV per atom. So large a change may come from a sharp peak, and is then unreliable."]}, "run_times": {"this_property": ["r²SCAN single point with band energies, 12 runs (8 atoms, 800 k-points, spin-polarised): from 23 s (bands at 382 k-points) to 32 s (bands at 320 k-points) on 16 vCPUs (AMD EPYC), summing to 5.9 min.", "BoltzTraP2, band interpolation and Boltzmann transport, 4 runs (8 atoms, 16 bands): from 35 s (124 irreducible k-points) to 70 s (1,969 irreducible k-points) on 4 vCPUs (AMD EPYC), summing to 3.2 min.", "Together these used 1.8 vCPU-hours."]}}